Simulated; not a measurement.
{"material": "Zn(0001) on ZnO(11−20) (wurtzite structure)", "family": "metal films on oxides and halides", "design": {"metal": "Zn(0001)", "substrate": "ZnO(11-20)"}, "interface": "Zn(0001) on ZnO(11−20) (wurtzite structure)", "metal_structure": "hcp", "model": "A clean film on a clean face, at 0 K. It is strained to a common cell with at least six of its atoms to a layer, and never to a smaller one or a multiple of that, even where the two lattices match, so it usually meets the face at many different sites. The work of adhesion is the work to part them, or twice the metal's surface energy if that is less. The contact angle follows from it by the Young–Dupré equation.", "method": "r²SCAN+rVV10 with PAW at 450 eV, in the DFT code. The learned potential PET-MAD searched for the face's reconstruction and the film's placing, and DFT relaxed the lowest that it found, with the ceramic's lower half held and the film's outer layers rigid. There is no dipole correction. Each material's crystal and surface energy, and an insulator's band edges, were calculated once beforehand, and aren't among this design's timed runs.", "check_against_measurements": {"summary": "The work of adhesion was compared with published wetting, mostly read at second hand (Harding 1970, Ogino 1973, Li 1992, Gladkikh 2015, and others). Nearly all is of liquid drops, whose works were divided by 0.78, the median ratio of the liquids' measured tensions to the calculated surface energies. On 46 pairs, changes were 0.73 J/m² off, against 0.84 for predicting none, but changes of substrate alone were no better than predicting none, and Fe, Co and Ni on silica came out about 1 J/m² too low. So the least change is supported only for a change of metal. A single contact angle, fitted to all pairs, does better, at 0.60. Pairs that reacted in the laboratory were left out, though some are allowed here, such as Ti on MgO. The angle was not scored, and the height and the barrier are unchecked. Three pairs that were found later, on Y₂O₃ and BaTiO₃, were missed by 0.4 to 0.6 J/m², and leave those figures nearly as they are. Only 16 of the listed crystals were compared, so the rest are unchecked, as are films of Sb, Bi and compounds.", "properties": {"work of adhesion": {"bar": "missed, with an error in a change of 0.73 J/m² where at most 0.45 was allowed, and 73% of signs right where 80% were needed", "least_change_taken_as_resolved": "0.8 J/m²"}}, "failed": {"a work of adhesion's change between two substrates": "an error in a change of 0.68 J/m², against a bar of 0.45 and 0.60 for predicting no change"}}, "warnings": ["A barrier below about 1 eV may be no barrier at all, since r²SCAN's Fermi level stops near its own conduction edge, which lies up to 0.8 eV below HSE06's."], "caution": "Some of these results are doubtful; see the notes after them.", "work_of_adhesion_J_per_m2": 0.94, "work_to_part_J_per_m2": 0.94, "work_to_part_before_sides_relax_J_per_m2": 1.83, "work_to_part_by_PET_MAD_J_per_m2": 0.89, "given_back_as_sides_relax_J_per_m2": {"film": 0.47, "ceramic": 0.42}, "contact_angle_degrees": 51, "metal_surface_energy_J_per_m2": 0.58, "ceramic_surface_energy_mean_of_both_faces_J_per_m2": 1.36, "first_layer_above_highest_ceramic_atom_angstrom": 2.08, "first_layer_to_nearest_ceramic_atom": {"Zn–Zn": {"least_angstrom": 2.57, "mean_angstrom": 2.78, "film_atoms": 15, "film_atoms_near_the_least": 11, "near_means_within_angstrom": 0.35}, "Zn–O": {"least_angstrom": 2.01, "mean_angstrom": 2.78, "film_atoms": 15, "film_atoms_near_the_least": 6, "near_means_within_angstrom": 0.35}}, "in_the_top_angstrom_of_a_cell_of_the_bare_face": "2 O and 2 Zn", "area_angstrom2": 87.1, "film_principal_strains": [0.0305, -0.0507], "angle_as_laid_between_film_shortest_in_plane_bond_and_face_shortest_repeat_degrees": 17.1, "k_mesh": [4, 2, 1], "electron_barrier_with_HSE06_edges_eV": -0.0, "ceramic_HSE06_gap_on_its_mesh_eV": 2.56, "barrier_range_over_the_middle_atoms_eV": 0.15, "barrier_definition": "The bulk's HSE06 conduction edge, lined up on the electrostatic potential at the slab's middle atoms, less the slab's r²SCAN+rVV10 Fermi level. The range is the span of those atoms' line-ups. That span is between single sites of a thin, relaxed slab, and isn't the mean's error. In 173 test designs the innermost atoms alone moved the mean by at most about 0.25 eV.", "bulk_HSE06_and_r2SCAN_edges_seconds_on_16_CPUs": 14, "structure_relaxed_by_PET_MAD": {"cell_angstrom": [[-5.586, 5.195, 0.0], [-5.586, -10.391, 0.0], [0.0, 0.0, 28.846]], "elements": ["Zn", "Zn", "Zn", "Zn", "Zn", "Zn", "O", "O", "O", "O", "O", "O", "Zn", "Zn", "Zn", "Zn", "Zn", "Zn", "O", "O", "O", "O", "O", "O", "Zn", "Zn", "Zn", "Zn", "Zn", "Zn", "O", "O", "O", "O", "O", "O", "Zn", "Zn", "Zn", "O", "O", "O", "Zn", "Zn", "Zn", "O", "O", "O", "Zn", "Zn", "Zn", "O", "O", "O", "Zn", "Zn", "Zn", "O", "O", "O", "Zn", "Zn", "Zn", "Zn", "Zn", "Zn", "O", "O", "O", "O", "O", "O", "Zn", "Zn", "Zn", "Zn", "Zn", "Zn", "Zn", "Zn", "Zn", "Zn", "Zn", "Zn", "Zn", "Zn", "Zn", "Zn", "Zn", "Zn", "Zn", "Zn", "Zn", "Zn", "Zn", "Zn", "Zn", "Zn", "Zn", "Zn", "Zn", "Zn", "Zn", "Zn", "Zn", "Zn", "Zn", "Zn", "Zn", "Zn", "Zn", "Zn", "Zn", "Zn", "Zn", "Zn", "Zn", "Zn", "Zn", "Zn", "Zn", "Zn", "Zn", "Zn", "Zn", "Zn", "Zn", "Zn", "Zn", "Zn", "Zn", "Zn"], "positions_angstrom": [[-3.511, -5.309, 5.737], [-9.097, -5.309, 5.737], [-3.511, -0.114, 5.737], [-7.66, -2.711, 5.732], [-7.66, -7.906, 5.732], [-2.074, -2.711, 5.732], [-9.349, -1.941, 5.5], [-3.763, 3.254, 5.5], [-3.763, -1.941, 5.5], [-7.411, -4.538, 5.5], [-1.825, 0.658, 5.5], [-7.411, 0.658, 5.5], [-6.493, 0.022, 7.08], [-6.493, -5.173, 7.08], [-0.907, 0.022, 7.08], [-4.68, -7.77, 7.082], [-4.68, 2.621, 7.082], [-4.68, -2.575, 7.082], [-6.534, -1.95, 7.118], [-6.534, -7.146, 7.118], [-6.534, 3.245, 7.118], [-10.225, -4.547, 7.119], [-4.639, 0.648, 7.119], [-4.639, -4.547, 7.119], [-3.724, -5.197, 8.748], [-9.31, -5.197, 8.748], [-3.724, -0.002, 8.748], [-7.448, -2.6, 8.748], [-7.448, -7.795, 8.748], [-1.862, -2.6, 8.748], [-9.31, -1.973, 8.748], [-3.724, 3.222, 8.748], [-3.724, -1.973, 8.748], [-7.448, -4.571, 8.748], [-1.862, 0.624, 8.748], [-7.448, 0.624, 8.748], [-6.511, 0.01, 10.355], [-6.541, -5.211, 10.363], [-0.942, 0.013, 10.365], [-6.515, -1.966, 10.362], [-6.541, -7.189, 10.396], [-6.516, 3.228, 10.368], [-4.673, -7.817, 10.326], [-4.643, 2.621, 10.375], [-4.661, -2.594, 10.337], [-10.232, -4.597, 10.391], [-4.652, 0.641, 10.365], [-4.682, -4.565, 10.341], [-3.695, -5.168, 11.896], [-9.318, -5.229, 12.024], [-3.744, -0.007, 11.96], [-9.265, -1.942, 11.917], [-3.788, 3.179, 12.11], [-3.733, -1.984, 11.983], [-7.429, -2.628, 11.946], [-7.49, -7.786, 12.018], [-1.87, -2.61, 11.95], [-7.45, -4.6, 12.035], [-1.89, 0.626, 12.014], [-7.414, 0.611, 12.028], [-6.638, -0.045, 13.716], [-6.51, -5.139, 13.666], [-0.946, 0.034, 13.608], [-4.633, -7.68, 13.461], [-4.734, 2.507, 13.706], [-4.635, -2.538, 13.614], [-6.547, -2.048, 13.608], [-6.486, -7.098, 13.547], [-6.564, 3.254, 13.566], [-10.303, -4.449, 13.509], [-4.733, 0.515, 13.582], [-4.615, -4.542, 13.506], [-12.651, -4.74, 16.233], [-15.663, -14.474, 15.504], [-13.286, -7.375, 15.207], [-10.642, -6.395, 16.198], [-13.778, -16.049, 16.185], [-14.602, -9.797, 15.085], [-11.406, -8.844, 16.331], [-8.901, -8.182, 16.081], [-17.612, -12.637, 15.538], [-15.077, -12.107, 16.202], [-12.753, -10.948, 16.308], [-9.44, -10.559, 15.242], [-12.927, -13.327, 15.237], [-15.745, -7.696, 16.271], [-17.05, -10.008, 16.246], [-13.914, -5.062, 18.684], [-11.324, -4.528, 18.649], [-14.69, -7.528, 18.748], [-12.389, -6.927, 17.881], [-9.36, -6.141, 18.701], [-15.192, -9.929, 17.887], [-12.783, -9.328, 18.654], [-10.234, -8.513, 18.704], [-13.017, -2.668, 18.171], [-16.133, -12.398, 18.67], [-13.59, -11.766, 18.683], [-10.714, -10.909, 17.829], [-14.313, -14.127, 17.958], [-11.629, -13.377, 18.503], [-18.002, -10.609, 18.68], [-12.776, -4.162, 20.976], [-15.756, -13.86, 20.976], [-13.521, -6.586, 20.976], [-10.914, -5.894, 20.976], [-13.894, -15.592, 20.976], [-14.266, -9.011, 20.976], [-11.659, -8.318, 20.976], [-9.052, -7.625, 20.976], [-17.618, -12.128, 20.976], [-15.011, -11.435, 20.976], [-12.404, -10.743, 20.976], [-9.797, -10.05, 20.976], [-13.149, -13.167, 20.976], [-16.128, -7.279, 20.976], [-16.873, -9.704, 20.976], [-13.894, -5.201, 23.346], [-11.287, -4.508, 23.346], [-14.638, -7.625, 23.346], [-12.031, -6.933, 23.346], [-9.425, -6.24, 23.346], [-15.383, -10.05, 23.346], [-12.776, -9.357, 23.346], [-10.169, -8.664, 23.346], [-13.149, -2.776, 23.346], [-16.128, -12.474, 23.346], [-13.521, -11.782, 23.346], [-10.914, -11.089, 23.346], [-14.266, -14.206, 23.346], [-11.659, -13.514, 23.346], [-17.99, -10.743, 23.346]]}, "structure_relaxed_by_DFT": {"cell_angstrom": [[-5.586, 5.195, 0.0], [-5.586, -10.391, 0.0], [0.0, 0.0, 28.846]], "elements": ["Zn", "Zn", "Zn", "Zn", "Zn", "Zn", "O", "O", "O", "O", "O", "O", "Zn", "Zn", "Zn", "Zn", "Zn", "Zn", "O", "O", "O", "O", "O", "O", "Zn", "Zn", "Zn", "Zn", "Zn", "Zn", "O", "O", "O", "O", "O", "O", "Zn", "Zn", "Zn", "O", "O", "O", "Zn", "Zn", "Zn", "O", "O", "O", "Zn", "Zn", "Zn", "O", "O", "O", "Zn", "Zn", "Zn", "O", "O", "O", "Zn", "Zn", "Zn", "Zn", "Zn", "Zn", "O", "O", "O", "O", "O", "O", "Zn", "Zn", "Zn", "Zn", "Zn", "Zn", "Zn", "Zn", "Zn", "Zn", "Zn", "Zn", "Zn", "Zn", "Zn", "Zn", "Zn", "Zn", "Zn", "Zn", "Zn", "Zn", "Zn", "Zn", "Zn", "Zn", "Zn", "Zn", "Zn", "Zn", "Zn", "Zn", "Zn", "Zn", "Zn", "Zn", "Zn", "Zn", "Zn", "Zn", "Zn", "Zn", "Zn", "Zn", "Zn", "Zn", "Zn", "Zn", "Zn", "Zn", "Zn", "Zn", "Zn", "Zn", "Zn", "Zn", "Zn", "Zn", "Zn", "Zn"], "positions_angstrom": [[-3.511, -5.309, 5.737], [-9.097, -5.309, 5.737], [-3.511, -0.114, 5.737], [-7.66, -2.711, 5.732], [-7.66, -7.906, 5.732], [-2.074, -2.711, 5.732], [-9.349, -1.941, 5.5], [-3.763, 3.254, 5.5], [-3.763, -1.941, 5.5], [-7.411, -4.538, 5.5], [-1.825, 0.658, 5.5], [-7.411, 0.658, 5.5], [-6.493, 0.022, 7.08], [-6.493, -5.173, 7.08], [-0.907, 0.022, 7.08], [-4.68, -7.77, 7.082], [-4.68, 2.621, 7.082], [-4.68, -2.575, 7.082], [-6.534, -1.95, 7.118], [-6.534, -7.146, 7.118], [-6.534, 3.245, 7.118], [-10.225, -4.547, 7.119], [-4.639, 0.648, 7.119], [-4.639, -4.547, 7.119], [-3.724, -5.197, 8.748], [-9.31, -5.197, 8.748], [-3.724, -0.002, 8.748], [-7.448, -2.6, 8.748], [-7.448, -7.795, 8.748], [-1.862, -2.6, 8.748], [-9.31, -1.973, 8.748], [-3.724, 3.222, 8.748], [-3.724, -1.973, 8.748], [-7.448, -4.571, 8.748], [-1.862, 0.624, 8.748], [-7.448, 0.624, 8.748], [-6.5, 0.013, 10.354], [-6.536, -5.218, 10.366], [-0.939, 0.024, 10.373], [-6.504, -1.954, 10.329], [-6.542, -7.189, 10.379], [-6.511, 3.243, 10.342], [-4.676, -7.82, 10.338], [-4.64, 2.633, 10.392], [-4.658, -2.591, 10.345], [-10.23, -4.594, 10.368], [-4.651, 0.658, 10.339], [-4.688, -4.555, 10.314], [-3.696, -5.152, 11.878], [-9.303, -5.22, 12.018], [-3.753, 0.018, 11.953], [-9.256, -1.917, 11.887], [-3.786, 3.192, 12.109], [-3.729, -1.957, 11.963], [-7.428, -2.611, 11.917], [-7.482, -7.771, 12.033], [-1.87, -2.603, 11.926], [-7.442, -4.58, 12.005], [-1.898, 0.647, 11.997], [-7.416, 0.625, 11.988], [-6.649, -0.031, 13.67], [-6.483, -5.09, 13.639], [-0.917, 0.011, 13.552], [-4.601, -7.631, 13.468], [-4.737, 2.52, 13.717], [-4.641, -2.51, 13.588], [-6.544, -2.023, 13.548], [-6.448, -7.033, 13.496], [-6.567, 3.248, 13.52], [-10.329, -4.39, 13.422], [-4.751, 0.543, 13.548], [-4.588, -4.491, 13.465], [-12.654, -4.745, 16.089], [-15.642, -14.444, 15.454], [-13.306, -7.254, 15.215], [-10.69, -6.399, 16.01], [-13.764, -15.962, 16.082], [-14.553, -9.702, 15.094], [-11.454, -8.817, 16.282], [-8.864, -8.13, 16.121], [-17.642, -12.632, 15.503], [-15.023, -12.063, 16.102], [-12.644, -11.022, 16.159], [-9.491, -10.516, 15.246], [-12.91, -13.408, 15.211], [-15.935, -7.682, 16.215], [-16.926, -10.09, 16.178], [-13.914, -5.093, 18.464], [-11.314, -4.446, 18.471], [-14.651, -7.522, 18.546], [-12.127, -6.873, 18.122], [-9.446, -6.157, 18.492], [-15.312, -9.951, 18.112], [-12.788, -9.317, 18.517], [-10.18, -8.559, 18.583], [-13.12, -2.679, 18.427], [-16.172, -12.388, 18.514], [-13.558, -11.755, 18.511], [-10.822, -10.961, 17.931], [-14.342, -14.125, 18.057], [-11.667, -13.42, 18.467], [-18.041, -10.637, 18.496], [-12.768, -4.191, 20.786], [-15.748, -13.889, 20.786], [-13.513, -6.615, 20.786], [-10.906, -5.923, 20.786], [-13.886, -15.621, 20.786], [-14.258, -9.04, 20.786], [-11.651, -8.347, 20.786], [-9.044, -7.654, 20.786], [-17.61, -12.157, 20.786], [-15.003, -11.464, 20.786], [-12.396, -10.772, 20.786], [-9.789, -10.079, 20.786], [-13.141, -13.196, 20.786], [-16.12, -7.308, 20.786], [-16.865, -9.733, 20.786], [-13.886, -5.23, 23.156], [-11.279, -4.537, 23.156], [-14.63, -7.654, 23.156], [-12.024, -6.962, 23.156], [-9.417, -6.269, 23.156], [-15.375, -10.079, 23.156], [-12.768, -9.386, 23.156], [-10.162, -8.694, 23.156], [-13.141, -2.805, 23.156], [-16.12, -12.504, 23.156], [-13.513, -11.811, 23.156], [-10.906, -11.118, 23.156], [-14.258, -14.235, 23.156], [-11.651, -13.543, 23.156], [-17.982, -10.772, 23.156]]}, "notes_on_the_results": {"known_limit": "The size of a negative barrier is unsure. Such a value says only that this method finds no barrier, with r²SCAN+rVV10's Fermi level above even HSE06's bulk conduction edge. Electrons can then enter the ceramic and bend its bands over 1 to 3 nm, so the value depends on the depth at which it's read, which here is the middle of a thin slab. On TiO₂ and titanates, and less so on NaTaO₃ and WO₃, a negative value may come more from the line-up than from bending, as it depends on which atoms place the edge. Which atoms place the edge correctly wasn't established."}, "run_times": ["search of a film's placings with PET-MAD (132 atoms): 132 s on 16 vCPUs (AMD EPYC).", "r²SCAN+rVV10 relaxation of a slab, 5 runs (60 to 132 atoms): 64 to 497 s each on 16 vCPUs (AMD EPYC, Intel Xeon).", "r²SCAN+rVV10 levels of a slab (132 atoms): 84 s on 16 vCPUs (Intel Xeon)."]}